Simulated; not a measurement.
{"material": "amorphous B₀.₆Zn₀.₄O₀.₇₉N₀.₃₄ on Si", "family": "amorphous insulators on silicon, germanium and other cubic channels", "design": {"channel": "Si", "host": "B", "guest": "Zn", "share": 0.4, "nitrogen": 0.3}, "what": "one cell of amorphous B₀.₆Zn₀.₄O₀.₇₉N₀.₃₄", "formula": "Zn27B41N23O54", "method": "Quenched from the melt with the learned potential PET-MAD, which also gave the vibrations, and relaxed with its cell in r²SCAN (our DFT code). The gap with vibrations is from one snapshot, so its difference from the gap at rest is noisy. A gap is at Γ. It passes over one filled level for every 20 anions, and up to as many empty ones that are spread over fewer than ten atoms. The optical permittivity is from r²SCAN in VASP.", "check_against_measurements": {"summary": "This method failed its check, against internal photoemission from one group on 12 channels and photoemission from seven groups on silicon. Between channels, a change in the insulator's conduction edge over the channel's valence edge was 0.68 eV off (root mean square), where 0.5 was allowed and predicting no change gives 0.70. A change of insulator was 0.69 eV off for electrons, against 0.64, and 0.87 for holes, against 0.92. Without silica, both were about twice as far off as predicting no change. Against internal photoemission, the conduction edges of insulators other than silica lay 0.5 eV too low on silicon, on average, and 0.5 eV too high on germanium. Barriers for holes were 0.7 eV too high on average, and Al₂O₃'s and HfO₂'s on silicon 0.9 to 2.3 eV too high. Nine of the alloy channels weren't compared, SiGe among them. The channel's gap, which the barrier for electrons subtracts, is unchecked, as are the density, the permittivity and the bonds.", "properties": {}}, "caveats": ["By our own rule, a cell is partly crystallised if its cations' strongest Bragg peak is over half a perfect crystal's. Glassy ones have 0.15 to 0.4 of it, and some lie between.", "The hybrid's gaps of these glasses can miss those of real films by about 2 eV either way. Silica's is 9.9 eV against a measured 8.9 (Afanas'ev and Stesmans, 2000)."], "quench_ps": 14.4, "partly_crystallised": false, "density_g_cm3": 3.016, "optical_permittivity_zz": 2.902, "gap_ev": {"r2scan": 3.095, "hse06": 4.143, "dielectric_dependent_pbe0": 5.712, "dielectric_dependent_pbe0_with_vibrations": 5.423}, "cations": {"B": {"anions_around": 2.878, "median_bond_angstrom": 1.394}, "Zn": {"anions_around": 3.667, "median_bond_angstrom": 1.979}}, "largest_force_left_ev_angstrom": 0.061, "structure_from_learned_potential": {"lattice_angstrom": [[12.321, 0.0, 0.0], [0.0, 12.321, 0.0], [0.0, 0.0, 12.321]], "sites_fractional": [["N", 0.4511, 0.7716, 0.5002], ["O", 0.4168, 0.3328, 0.1661], ["B", 0.8413, 0.0273, 0.5863], ["N", 0.0204, 0.6749, 0.4983], ["O", 0.1056, 0.9748, 0.8224], ["O", 0.8361, 0.986, 0.4943], ["B", 0.8986, 0.6867, 0.4885], ["B", 0.3243, 0.5556, 0.0355], ["B", 0.6596, 0.4336, 0.8917], ["B", 0.0589, 0.7436, 0.1042], ["O", 0.6869, 0.7873, 0.6705], ["N", 0.3212, 0.4514, 0.4327], ["N", 0.718, 0.5069, 0.2593], ["N", 0.5098, 0.2145, 0.4446], ["B", 0.4995, 0.8957, 0.1252], ["Zn", 0.8178, 0.4151, 0.7352], ["O", 0.5987, 0.7364, 0.3551], ["N", 0.4234, 0.5083, 0.0088], ["O", 0.8361, 0.7518, 0.5545], ["O", 0.9662, 0.245, 0.2084], ["O", 0.0199, 0.986, 0.0382], ["Zn", 0.3658, 0.1447, 0.8426], ["N", 0.5891, 0.5263, 0.8921], ["O", 0.6321, 0.5894, 0.5401], ["O", 0.8697, 0.0134, 0.9178], ["O", 0.3124, 0.6665, 0.0633], ["B", 0.3171, 0.9768, 0.1472], ["B", 0.5113, 0.5686, 0.9699], ["O", 0.0426, 0.4791, 0.9469], ["O", 0.2009, 0.9459, 0.5999], ["Zn", 0.0551, 0.9349, 0.194], ["O", 0.2087, 0.9806, 0.1667], ["B", 0.7228, 0.5957, 0.1828], ["B", 0.4772, 0.0796, 0.1774], ["Zn", 0.444, 0.7496, 0.8538], ["O", 0.9798, 0.0569, 0.2507], ["B", 0.9782, 0.291, 0.4039], ["N", 0.854, 0.0632, 0.6874], ["B", 0.9445, 0.1375, 0.182], ["B", 0.0874, 0.6987, 0.5995], ["Zn", 0.1204, 0.4623, 0.7242], ["N", 0.8868, 0.1238, 0.081], ["O", 0.8876, 0.4496, 0.0541], ["B", 0.8074, 0.2128, 0.0721], ["Zn", 0.8551, 0.0738, 0.3648], ["O", 0.2164, 0.0944, 0.9336], ["O", 0.0823, 0.2788, 0.3546], ["B", 0.5506, 0.264, 0.8398], ["Zn", 0.0193, 0.5122, 0.486], ["O", 0.8459, 0.7015, 0.7394], ["B", 0.1693, 0.479, 0.1355], ["B", 0.5828, 0.7134, 0.0779], ["B", 0.5674, 0.5544, 0.7809], ["N", 0.4566, 0.2449, 0.8999], ["N", 0.6806, 0.2434, 0.5623], ["O", 0.1868, 0.5422, 0.836], ["Zn", 0.3128, 0.7757, 0.2201], ["O", 0.4904, 0.6246, 0.7487], ["Zn", 0.6864, 0.6086, 0.393], ["O", 0.2283, 0.471, 0.2264], ["B", 0.0726, 0.2474, 0.2478], ["B", 0.6336, 0.8259, 0.7692], ["N", 0.726, 0.2232, 0.1556], ["O", 0.368, 0.0817, 0.1449], ["O", 0.5166, 0.6835, 0.9883], ["Zn", 0.41, 0.2013, 0.5554], ["Zn", 0.3027, 0.7419, 0.4883], ["Zn", 0.704, 0.9031, 0.1803], ["Zn", 0.0929, 0.7231, 0.3606], ["Zn", 0.3015, 0.2398, 0.1608], ["B", 0.1966, 0.037, 0.8405], ["Zn", 0.3606, 0.3722, 0.3057], ["N", 0.1435, 0.7639, 0.0257], ["O", 0.638, 0.6224, 0.115], ["N", 0.0459, 0.7097, 0.7079], ["Zn", 0.2134, 0.1071, 0.3052], ["Zn", 0.8548, 0.4836, 0.3295], ["B", 0.8575, 0.1729, 0.7288], ["B", 0.9965, 0.468, 0.0476], ["Zn", 0.6842, 0.3549, 0.2356], ["N", 0.936, 0.3987, 0.4285], ["B", 0.5244, 0.7557, 0.4236], ["Zn", 0.8136, 0.8612, 0.9289], ["N", 0.5837, 0.8183, 0.1211], ["O", 0.5239, 0.833, 0.7523], ["O", 0.9592, 0.2024, 0.7672], ["B", 0.2281, 0.2757, 0.699], ["O", 0.3205, 0.2747, 0.6553], ["O", 0.8163, 0.6576, 0.1786], ["N", 0.247, 0.717, 0.3418], ["O", 0.1587, 0.4609, 0.5665], ["O", 0.2882, 0.7498, 0.8889], ["O", 0.3444, 0.2016, 0.3401], ["B", 0.7231, 0.1267, 0.213], ["N", 0.2829, 0.0464, 0.762], ["O", 0.5407, 0.0042, 0.1284], ["Zn", 0.0762, 0.8673, 0.9332], ["O", 0.637, 0.4983, 0.7113], ["B", 0.9229, 0.04, 0.0097], ["B", 0.6193, 0.25, 0.4623], ["O", 0.7754, 0.4507, 0.8968], ["B", 0.0194, 0.2943, 0.7486], ["O", 0.9149, 0.2054, 0.4323], ["B", 0.2476, 0.7298, 0.9937], ["O", 0.9632, 0.7006, 0.0661], ["O", 0.6825, 0.8443, 0.8619], ["O", 0.1995, 0.6969, 0.5961], ["B", 0.7894, 0.7458, 0.6545], ["O", 0.7733, 0.2454, 0.7331], ["O", 0.0563, 0.47, 0.1409], ["O", 0.9487, 0.821, 0.8424], ["O", 0.6784, 0.3005, 0.3814], ["O", 0.7787, 0.4691, 0.594], ["B", 0.4557, 0.1848, 0.3478], ["B", 0.1516, 0.5072, 0.9358], ["N", 0.1354, 0.2945, 0.7466], ["B", 0.9496, 0.7413, 0.7623], ["O", 0.9725, 0.3933, 0.7299], ["N", 0.7396, 0.033, 0.2608], ["N", 0.3836, 0.8836, 0.141], ["O", 0.0577, 0.7814, 0.2118], ["B", 0.8284, 0.3932, 0.9798], ["O", 0.5135, 0.141, 0.2601], ["N", 0.1576, 0.2009, 0.1844], ["O", 0.2031, 0.9963, 0.4066], ["B", 0.6694, 0.2343, 0.6728], ["B", 0.2725, 0.0162, 0.6551], ["Zn", 0.9565, 0.992, 0.7842], ["O", 0.6316, 0.3299, 0.8842], ["B", 0.238, 0.9995, 0.5063], ["O", 0.5759, 0.2234, 0.7353], ["O", 0.8494, 0.6325, 0.4074], ["Zn", 0.1397, 0.1017, 0.0636], ["Zn", 0.4345, 0.3524, 0.0084], ["Zn", 0.2689, 0.5686, 0.3397], ["Zn", 0.8017, 0.3262, 0.4957], ["Zn", 0.1862, 0.702, 0.7777], ["B", 0.2421, 0.4506, 0.5029], ["O", 0.322, 0.0633, 0.5602], ["N", 0.219, 0.4976, 0.0303], ["O", 0.8161, 0.2853, 0.9876], ["Zn", 0.5293, 0.7162, 0.6229], ["B", 0.681, 0.5203, 0.6084], ["O", 0.8231, 0.831, 0.0872], ["B", 0.8638, 0.7315, 0.1115]]}, "structure_after_r2scan": {"lattice_angstrom": [[12.494, 0.134, 0.24], [0.134, 12.394, -0.465], [0.24, -0.465, 12.094]], "sites_fractional": [["N", 0.4509, 0.7649, 0.5179], ["O", 0.4101, 0.3375, 0.1645], ["B", 0.8578, 0.0217, 0.5754], ["N", 0.0296, 0.6727, 0.496], ["O", 0.1116, 0.9605, 0.7988], ["O", 0.8653, 0.9794, 0.4783], ["B", 0.9103, 0.6894, 0.4915], ["B", 0.3134, 0.5608, 0.0423], ["B", 0.6507, 0.4222, 0.904], ["B", 0.0566, 0.7454, 0.1018], ["O", 0.7023, 0.7982, 0.6853], ["N", 0.3139, 0.4676, 0.439], ["N", 0.7233, 0.5121, 0.258], ["N", 0.5054, 0.2294, 0.4493], ["B", 0.5052, 0.8943, 0.1333], ["Zn", 0.8077, 0.411, 0.7333], ["O", 0.6075, 0.7379, 0.3713], ["N", 0.4135, 0.5112, 0.0183], ["O", 0.8547, 0.7612, 0.5668], ["O", 0.9727, 0.2477, 0.1987], ["O", 0.0256, 0.9857, 0.0278], ["Zn", 0.3585, 0.1392, 0.8282], ["N", 0.5812, 0.5154, 0.899], ["O", 0.643, 0.5955, 0.5537], ["O", 0.8802, 0.0028, 0.9082], ["O", 0.3002, 0.674, 0.0655], ["B", 0.3229, 0.9765, 0.1391], ["B", 0.5027, 0.5656, 0.9798], ["O", 0.0438, 0.4688, 0.9489], ["O", 0.2366, 0.9294, 0.5545], ["Zn", 0.0709, 0.941, 0.1886], ["O", 0.2153, 0.9781, 0.1387], ["B", 0.7219, 0.5978, 0.1838], ["B", 0.4784, 0.0816, 0.1762], ["Zn", 0.4467, 0.7434, 0.8694], ["O", 0.9842, 0.0639, 0.243], ["B", 0.9779, 0.2913, 0.3969], ["N", 0.8597, 0.0642, 0.6796], ["B", 0.9473, 0.14, 0.1761], ["B", 0.0907, 0.6831, 0.601], ["Zn", 0.0716, 0.4966, 0.7304], ["N", 0.8852, 0.1198, 0.0791], ["O", 0.8872, 0.4381, 0.0545], ["B", 0.8046, 0.2068, 0.0733], ["Zn", 0.8581, 0.0765, 0.3599], ["O", 0.2204, 0.081, 0.9136], ["O", 0.0848, 0.2705, 0.3501], ["B", 0.5427, 0.2569, 0.8417], ["Zn", 0.022, 0.5099, 0.4715], ["O", 0.8443, 0.6795, 0.7361], ["B", 0.1589, 0.4857, 0.1437], ["B", 0.583, 0.7092, 0.0888], ["B", 0.5685, 0.5446, 0.7883], ["N", 0.4452, 0.2384, 0.8957], ["N", 0.6797, 0.248, 0.558], ["O", 0.1846, 0.5294, 0.8371], ["Zn", 0.3172, 0.7818, 0.2218], ["O", 0.492, 0.6131, 0.7582], ["Zn", 0.6979, 0.6139, 0.4019], ["O", 0.2113, 0.4848, 0.2386], ["B", 0.0766, 0.2491, 0.236], ["B", 0.6399, 0.823, 0.7863], ["N", 0.7245, 0.223, 0.1617], ["O", 0.3725, 0.0812, 0.1413], ["O", 0.5122, 0.6799, 0.0023], ["Zn", 0.3995, 0.2282, 0.559], ["Zn", 0.3002, 0.7682, 0.5009], ["Zn", 0.7044, 0.9051, 0.1868], ["Zn", 0.0992, 0.7309, 0.3579], ["Zn", 0.3067, 0.2371, 0.1428], ["B", 0.2031, 0.0212, 0.8165], ["Zn", 0.3457, 0.3817, 0.3046], ["N", 0.1346, 0.7642, 0.015], ["O", 0.6364, 0.6172, 0.1189], ["N", 0.045, 0.6598, 0.7116], ["Zn", 0.2146, 0.1394, 0.3083], ["Zn", 0.8631, 0.4853, 0.3142], ["B", 0.8529, 0.174, 0.7272], ["B", 0.9935, 0.4604, 0.0501], ["Zn", 0.6811, 0.3626, 0.2387], ["N", 0.9369, 0.4006, 0.4112], ["B", 0.5276, 0.7543, 0.4394], ["Zn", 0.82, 0.8551, 0.9269], ["N", 0.5872, 0.815, 0.1358], ["O", 0.5318, 0.8197, 0.7691], ["O", 0.9473, 0.2047, 0.7779], ["B", 0.2164, 0.2895, 0.7104], ["O", 0.3119, 0.2951, 0.6708], ["O", 0.8087, 0.6646, 0.18], ["N", 0.2524, 0.7332, 0.3487], ["O", 0.1446, 0.4597, 0.5697], ["O", 0.2901, 0.7444, 0.8866], ["O", 0.3422, 0.2199, 0.3491], ["B", 0.7201, 0.1313, 0.2199], ["N", 0.2895, 0.0322, 0.7362], ["O", 0.5452, 0.0014, 0.131], ["Zn", 0.0738, 0.8615, 0.9161], ["O", 0.6452, 0.492, 0.7144], ["B", 0.9279, 0.0352, 0.0037], ["B", 0.614, 0.262, 0.4645], ["O", 0.7633, 0.4388, 0.91], ["B", 0.0105, 0.2939, 0.7574], ["O", 0.915, 0.2112, 0.4312], ["B", 0.2406, 0.7311, 0.9911], ["O", 0.9639, 0.6944, 0.0742], ["O", 0.6809, 0.8429, 0.8845], ["O", 0.1983, 0.7005, 0.6043], ["B", 0.7978, 0.7458, 0.6632], ["O", 0.7678, 0.2453, 0.7299], ["O", 0.0474, 0.4702, 0.1466], ["O", 0.9507, 0.7927, 0.8448], ["O", 0.6679, 0.3191, 0.3863], ["O", 0.7872, 0.4708, 0.5906], ["B", 0.4524, 0.2002, 0.3512], ["B", 0.1502, 0.5011, 0.9389], ["N", 0.1218, 0.2845, 0.7555], ["B", 0.9479, 0.7098, 0.7652], ["O", 0.9602, 0.3901, 0.7373], ["N", 0.7375, 0.0409, 0.2671], ["N", 0.3908, 0.8849, 0.1452], ["O", 0.0623, 0.7897, 0.212], ["B", 0.8223, 0.3819, 0.9841], ["O", 0.5096, 0.1515, 0.2584], ["N", 0.1642, 0.2039, 0.1696], ["O", 0.205, 0.0112, 0.3789], ["B", 0.6671, 0.2337, 0.6688], ["B", 0.2859, 0.0112, 0.6242], ["Zn", 0.9718, 0.0168, 0.7762], ["O", 0.6195, 0.3201, 0.8984], ["B", 0.2491, 0.0064, 0.4738], ["O", 0.5746, 0.2199, 0.7325], ["O", 0.8582, 0.6351, 0.4103], ["Zn", 0.1469, 0.0938, 0.0502], ["Zn", 0.4225, 0.3569, 0.0034], ["Zn", 0.2727, 0.5847, 0.3521], ["Zn", 0.798, 0.331, 0.4862], ["Zn", 0.1938, 0.6808, 0.7769], ["B", 0.2317, 0.4599, 0.5087], ["O", 0.3142, 0.08, 0.5381], ["N", 0.2111, 0.503, 0.0375], ["O", 0.8101, 0.2752, 0.9891], ["Zn", 0.5265, 0.7052, 0.6353], ["B", 0.6902, 0.5216, 0.6129], ["O", 0.8272, 0.831, 0.0899], ["B", 0.8632, 0.732, 0.1149]]}, "run_times": ["r²SCAN and HSE06 on the channel's crystal in our DFT code (8 atoms): 26 s on 16 vCPUs (Intel Xeon).", "melt, quench and vibrations of the glass with PET-MAD, 6 runs (145 atoms): 1,490 to 4,319 s each on 4 vCPUs (AMD EPYC, Intel Xeon).", "r²SCAN relaxation of the glass in our DFT code, 6 runs (145 atoms): 373 to 1,605 s each on 16 vCPUs (AMD EPYC, Intel Xeon).", "levels of the glass in our DFT code, once with HSE06 and twice with dielectric-dependent PBE0, 6 runs (145 atoms): 395 to 650 s each on 16 vCPUs (AMD EPYC, Intel Xeon).", "melt and quench of the insulator on the channel with PET-MAD, 10 runs (262 atoms): 1,441 to 2,461 s each on 16 vCPUs (AMD EPYC).", "r²SCAN relaxation of the stack in our DFT code, 10 runs (262 atoms): 162 to 548 s each on 16 vCPUs (AMD EPYC, Intel Xeon)."]}